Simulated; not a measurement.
{"formula": "C28H24N4O14S6", "space_group": "P-1", "property": "Bader charges", "method": {"name": "r²SCAN+rVV10, with Bader's analysis of the density", "program": "our DFT code", "known_error": "In our tests on over 100 crystals, our DFT code's and VASP's mean charges of an element differed by 0.01 e in the median, and by about 0.3 e at most, in perchlorates, where our DFT code's match a calculation with all the electrons."}, "notes": ["Sites are numbered by element in the order of the structure's list, and are given only where an element's atoms differ by 0.05 e or more.", "A Bader charge is not an oxidation state: in a salt it's usually smaller, and in an alloy it also counts how the atoms share the space.", "Our own script averages the atoms' charges, and gives any maximum of the density on a bond between two like atoms of a non-metal or metalloid to those atoms.", "The remaining notes are on the crystal's structure and ground state.", "In a crystal of molecules, the gap in r²SCAN+rVV10 was typically 35 to 45% narrower than by G₀W₀ in our tests."], "structure": {"cell": {"a": 8.224, "b": 8.973, "c": 12.259, "alpha": 93.85, "beta": 106.88, "gamma": 112.98}, "sites": [["C", "2i", 0.0082, 0.2472, 0.2147], ["C", "2i", 0.0138, 0.2643, 0.3292], ["C", "2i", 0.0712, 0.1402, 0.7576], ["C", "2i", 0.1616, 0.2435, 0.1908], ["C", "2i", 0.1759, 0.2833, 0.4207], ["C", "2i", 0.3027, 0.4629, 0.8214], ["C", "2i", 0.3207, 0.2554, 0.2785], ["C", "2i", 0.3283, 0.275, 0.3932], ["C", "2i", 0.3364, 0.9432, 0.6708], ["C", "2i", 0.3596, 0.0292, 0.58], ["C", "2i", 0.4138, 0.7214, 0.277], ["C", "2i", 0.4406, 0.0235, 0.786], ["C", "2i", 0.4375, 0.8097, 0.1895], ["C", "2i", 0.4862, 0.1988, 0.6079], ["H", "2i", 0.0714, 0.9573, 0.273], ["H", "2i", 0.1138, 0.7635, 0.8558], ["H", "2i", 0.0924, 0.3256, 0.5504], ["H", "2i", 0.1499, 0.1325, 0.8436], ["H", "2i", 0.1413, 0.1361, 0.695], ["H", "2i", 0.1898, 0.8393, 0.4526], ["H", "2i", 0.3243, 0.5911, 0.8368], ["H", "2i", 0.3172, 0.5916, 0.2548], ["H", "2i", 0.3621, 0.4386, 0.7571], ["H", "2i", 0.3612, 0.4316, 0.9037], ["H", "2i", 0.4361, 0.2481, 0.2566], ["H", "2i", 0.4268, 0.959, 0.8567], ["O", "2i", 0.0005, 0.1821, -0.0062], ["O", "2i", 0.0212, 0.6503, 0.3577], ["O", "2i", 0.1961, 0.3093, 0.5323], ["O", "2i", 0.2327, 0.575, 0.0487], ["O", "2i", 0.2684, 0.9603, 0.4683], ["O", "2i", 0.297, 0.2366, 0.0517], ["O", "2i", 0.3658, 0.8024, 0.9931], ["N", "2i", 0.1523, 0.2195, 0.0708], ["N", "2i", 0.3377, 0.7231, 0.0692], ["S", "2i", 0.0547, 0.3334, 0.769], ["S", "2i", 0.1794, 0.7286, 0.6366], ["S", "2i", 0.4578, 0.6886, 0.4987]], "relaxed_in": "r²SCAN+rVV10", "starting_structure": "a measured one from the Crystallography Open Database"}, "values": {"mean_charges_e": {"C": 0.08, "H": 0.2, "O": -0.82, "N": 0.35, "S": 0.54}, "charges_of_unlike_sites_e": {"C1": 0.02, "C2": -0.11, "C3": -0.2, "C4": 0.25, "C5": 0.68, "C6": -0.19, "C7": 0.02, "C8": -0.12, "C9": -0.12, "C10": 0.67, "C11": 0.03, "C12": 0.02, "C13": 0.26, "C14": -0.11, "H1": 0.08, "H2": 0.16, "H3": 0.65, "H4": 0.11, "H5": 0.07, "H6": 0.64, "H7": 0.11, "H8": 0.12, "H9": 0.07, "H10": 0.09, "H11": 0.12, "H12": 0.15, "O1": -0.49, "O2": -1.33, "O3": -1.23, "O4": -0.48, "O5": -1.22, "O6": -0.5, "O7": -0.51, "S1": 1.25, "S2": 0.14, "S3": 0.22}, "mean_basin_volumes_Å3": {"C": 9.7, "H": 5.0, "O": 16.1, "N": 7.3, "S": 20.3}}, "ground_state": {"method": "r²SCAN+rVV10", "program": "our DFT code", "energy_above_hull_meV_per_atom": 404, "magnetic_order": "none"}, "run_times": {"this_property": ["Our DFT code, r²SCAN+rVV10 single point with Bader charges (76 atoms, 60 k-points): 70 s on 16 vCPUs (AMD EPYC)."]}}